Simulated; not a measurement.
{"formula": "NaSr2IO6", "space_group": "P2_1/c", "property": "electric field gradients and quadrupole couplings", "method": {"name": "r²SCAN", "program": "dft", "known_error": "In our tests on 74 crystals, 83 quadrupole couplings of various elements lay typically 10% from the measured ones, and within 25% four times in five, though small ones can be far off."}, "notes": ["The gradients are for atoms at rest. Vzz is the tensor's principal value of largest size. A coupling is the size of eQVzz/h, for the isotope's tabulated quadrupole moment Q (Stone, IAEA, INDC(NDS)-0833, 2021). A site's number counts its element's sites in the structure's order.", "Spin–orbit coupling is left out, which can move the gradients at and beside I. In our tests it moved some heavy elements' by next to nothing, and Bi's in Bi₂Se₃ by over half.", "The remaining notes are on the crystal's structure and ground state.", "The gap in r²SCAN is typically 20 to 30% too narrow, by our tests."], "caution": "Some of these results are doubtful; see the notes after them.", "values": {"sites": {"Na": {"Vzz_1e21_V_per_m2": 0.148, "asymmetry": 0.91, "isotope": "23Na", "quadrupole_coupling_size_MHz": 0.371, "highest_NQR_line_MHz": 0.21}, "Sr": {"Vzz_1e21_V_per_m2": -4.26, "asymmetry": 0.51, "isotope": "87Sr", "quadrupole_coupling_size_MHz": 31.4, "highest_NQR_line_MHz": 5.13}, "I": {"Vzz_1e21_V_per_m2": -0.31, "asymmetry": 0.67, "Vzz_axis": "at 42° to its shortest bond (to O)", "isotope": "127I", "quadrupole_coupling_size_MHz": 5.21, "highest_NQR_line_MHz": 1.45}, "O1": {"Vzz_1e21_V_per_m2": 13.4, "asymmetry": 0.04, "isotope": "17O", "quadrupole_coupling_size_MHz": 8.28, "highest_NQR_line_MHz": 2.48}, "O2": {"Vzz_1e21_V_per_m2": 13.3, "asymmetry": 0.1, "isotope": "17O", "quadrupole_coupling_size_MHz": 8.24, "highest_NQR_line_MHz": 2.47}, "O3": {"Vzz_1e21_V_per_m2": 13.4, "asymmetry": 0.11, "isotope": "17O", "quadrupole_coupling_size_MHz": 8.31, "highest_NQR_line_MHz": 2.49}}}, "structure": {"cell": {"a": 5.753, "b": 5.814, "c": 9.958, "beta": 125.25}, "sites": [["Na", "2a", 0, 0, 0], ["Sr", "4e", 0.2567, 0.0376, 0.7492], ["I", "2d", 0.5, 0, 0.5], ["O", "4e", 0.203, 0.0211, 0.2752], ["O", "4e", 0.274, 0.6891, 0.0348], ["O", "4e", 0.3568, 0.2386, 0.0413]], "relaxed_in": "r²SCAN", "starting_structure": "a calculated one from the Materials Project"}, "ground_state": {"method": "r²SCAN", "program": "dft", "energy_above_hull_meV_per_atom": 0, "magnetic_order": "none"}, "notes_on_the_results": {"notes": ["By Löwdin's projections, I's p orbital along the axis of Vzz holds 0.83 electrons, and the two across it 0.83 each on average. These counts move charge from anions to cations, so they compare only between sites with like neighbours, and to about 0.03 electron. In our tests an imbalance of under 0.2 electron followed the gradient poorly.", "Where the asymmetry is near 1, Vzz's sign and axis say little.", "The remaining notes are on the crystal's structure and ground state.", "An estimate puts this formula's other structure higher. It rests on a stored DFT result in the DFT code's r²SCAN+rVV10, shifted by a fit to the scale of the DFT code's r²SCAN. Only the shift depends on a structure that a learned potential relaxed."]}, "run_times": {"this_property": ["r²SCAN single point with electric field gradients (20 atoms, 150 k-points): 8 s on 16 vCPUs (AMD EPYC).", "r²SCAN single point (20 atoms, 150 k-points): 12 s on 16 vCPUs (AMD EPYC).", "Together these used 5.3 vCPU-minutes."]}}